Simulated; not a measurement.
{"formula": "La3AsO7", "space_group": "Cmcm", "property": "spin–orbit splittings at the band edges", "method": {"name": "r²SCAN with spin–orbit coupling", "program": "dft", "known_error": "In our tests on 11 semiconductors with no atom heavier than tellurium, r²SCAN's split-off energies were typically 5% under the measured ones (in Carrier and Wei, arXiv:cond-mat/0403409), while its gaps are usually too narrow, and its spin splittings have had only one test against measurement (Sakano et al., arXiv:1205.3005)."}, "notes": ["The bands, and so the gap, were made self-consistent with spin–orbit coupling, with no atom moved.", "The crystal has an inversion, which with time reversal keeps every level twofold, so no band's spins are split.", "Coordinates of k are in the reciprocal axes of the conventional cell.", "The remaining notes are on the crystal's structure and ground state.", "The gap in r²SCAN is typically 20 to 30% too narrow, by our tests."], "structure": {"cell": {"a": 7.629, "b": 10.886, "c": 7.692}, "sites": [["La", "4a", 0, 0, 0], ["La", "8g", 0.2338, 0.2675, 0.25], ["As", "4b", 0, 0.5, 0], ["O", "4c", 0, 0.1319, 0.25], ["O", "4c", 0, 0.4487, 0.25], ["O", "4c", 0, 0.8715, 0.25], ["O", "16h", 0.1746, 0.384, 0.5265]], "relaxed_in": "r²SCAN", "starting_structure": "a guess, made by putting other elements into a known structure and scaling its cell"}, "values": {"r²SCAN_gap_without_the_coupling_eV": 3.01, "r²SCAN_gap_with_the_coupling_eV": 3.01, "valence_top_at": "near k = (0.25, 1, 0)", "conduction_bottom_at": "Γ", "valence_spin_splitting_meV": 0, "valence_spin_splitting_coefficient_α_eV_Å": 0, "conduction_spin_splitting_meV": 0, "conduction_spin_splitting_coefficient_α_eV_Å": 0}, "ground_state": {"method": "r²SCAN", "program": "dft", "energy_above_hull_meV_per_atom": 127, "magnetic_order": "none"}, "notes_on_the_results": {"notes": ["Without the coupling, neither edge is a threefold level that lies clear of the other bands, so no split-off energy is given.", "The remaining notes are on the crystal's structure and ground state.", "The crystal lies 127 meV per atom above another structure of this formula, one built by analogy with a form of La₃PO₇, in space group C2/m."]}, "run_times": {"this_property": ["r²SCAN+SOC single point with band energies (22 atoms, 36 k-points, with a search for the band edges over many further k-points): 21 s on 16 vCPUs (AMD EPYC)."]}}